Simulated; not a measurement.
{"conductor": "Al3Hf (D022)", "space_group": "I4/mmm (139)", "shape": "a free-standing (112) film", "atoms_in_the_bare_cut's_repeat": "Al24Hf8", "nominal_thickness_nm_at_r²SCAN's_lattice": 1.88, "series": ["The (112) films of Al3Hf (D022)", "Conductors' bare films of about 1.8 nm in thickness"], "about": "The ballistic conductance counts the channels that are open along the current, with the atoms at rest. It's the most that this perfect periodic structure could pass, with ideal contacts, and isn't a resistivity: a real line conducts far less once it's longer than a mean free path, and roughness can scatter its surface's states most.", "method": "Plane-wave PAW DFT in VASP, in r²SCAN, PBEsol, RPBE and PBEsol+SOC, at 450 eV, with the datasets Al and Hf_pv, about 15 Å of vacuum and no dipole correction. The structure is r²SCAN's, and in PBEsol and RPBE it's scaled evenly to that method's own bulk volume, without being relaxed again. PBEsol+SOC adds spin–orbit coupling to PBEsol's converged potential, without further self-consistency. The self-consistent run, which gives the work function, has a Gaussian smearing of 0.06 eV, and k-points that span 60 Å or more. In its fixed potential we took the bands and their slopes at 81 k-points in r²SCAN. Our own script then continued each level linearly across its cell of that mesh, found the chemical potential at 300 K, and averaged the number of open channels over the electrons' energies. The bulk's values are calculated likewise, along the same direction. The nominal thickness is that of a layer that holds the conductor's atoms at the bulk's mean volume for an atom. The excess energy is at 0 K, over as much of the bulk crystal as its atoms make. 1 fΩ m² is 10⁻¹⁵ Ω m², and one quantum is 77.5 µS.", "structure_found_by": "It's a flat cut through the crystal. It keeps r²SCAN's bulk lattice along its plane, in the shortest repeat. PBEsol relaxed all its atoms, both as cut and from a shaken start with no symmetry. The shaken one ended no lower, to within 9 meV, so r²SCAN then relaxed the other. Longer repeats and other packings weren't searched, so it needn't be the lowest form, and a real film might reconstruct or break up. r²SCAN's relaxation has 0.1 eV of smearing, and k-points that span 40 Å or more. With those it also tried a start with parallel moments and one with mixed signs. No moment of 0.1 μB stayed that lowers the cell by 3 meV, so the final runs start with no spin.", "tests": "Our sums gave free electrons' exact conductance within 1% in one, two and three dimensions, but they can miscount at a node or a small gap, usually upwards, unless the mesh there is very fine. Several metals' bulk conductances are within about 1% of those that a second code, our DFT code, gave by another method, and CoSi's and CuAl2's within 3%. A finer mesh moved most tested bulks' by at most about 1%. In seven films, of Cu, Ru, Mo, NiAl, MoP, CoSi and NbAs, a cutoff of 600 eV, 5 Å more vacuum, denser k-points or a finer mesh for the bands moved r²SCAN's conductance by at most 1.1%, its excess energy by 0.4% and its work function by 0.03 eV (0.7%). ", "lab_check": "The conductance hasn't been checked against measurements. The work functions missed our check, on 24 clean faces of ten elements, in films of 1.5 nm or more, against Derry, Kern and Worth's recommended values (as arXiv:1902.07811 quotes them). On average r²SCAN's were 0.28 eV (5.9%) off, PBEsol's 0.20 eV (4.2%) and RPBE's 0.41 eV (8.7%), mostly too low, where our mark was 5%. Their changes between faces were 38 to 43% off, against a mark of 35%, though about 89% had the right sign.", "results": {"r²SCAN": {"ballistic_conductance_along": {"[11-1]": {"in_quanta_of_2e2_over_h_per_nm_of_width": 8.12, "per_area_of_the_cross_section_per_fOhm_m2": 0.335, "the_bulk's_per_fOhm_m2": 0.485, "over_the_bulk's": 0.69, "quanta_with_the_chemical_potential_shifted_by_eV": {"-0.2": 9.0, "-0.1": 8.04, "+0.1": 8.5, "+0.2": 7.86}, "conductivity_over_the_bulk's_if_all_states_had_one_lifetime": 0.443}, "[1-10]": {"in_quanta_of_2e2_over_h_per_nm_of_width": 7.33, "per_area_of_the_cross_section_per_fOhm_m2": 0.302, "the_bulk's_per_fOhm_m2": 0.465, "over_the_bulk's": 0.65, "quanta_with_the_chemical_potential_shifted_by_eV": {"-0.2": 7.68, "-0.1": 7.28, "+0.1": 7.25, "+0.2": 6.72}, "conductivity_over_the_bulk's_if_all_states_had_one_lifetime": 0.395}}, "density_of_states_at_the_chemical_potential_per_eV_and_atom_of_the_conductor": 0.346, "the_bulk's_density_of_states": 0.289, "work_function_eV": 4.02, "excess_energy_eV_per_atom": 0.185, "excess_energy_per_nominal_surface_J_m2": 1.64}, "PBEsol": {"lengths_scaled_by": 0.999, "ballistic_conductance_along": {"[11-1]": {"in_quanta_of_2e2_over_h_per_nm_of_width": 8.33, "per_area_of_the_cross_section_per_fOhm_m2": 0.344, "the_bulk's_per_fOhm_m2": 0.485, "over_the_bulk's": 0.709, "quanta_with_the_chemical_potential_shifted_by_eV": {"-0.2": 8.96, "-0.1": 8.31, "+0.1": 8.66, "+0.2": 8.15}, "conductivity_over_the_bulk's_if_all_states_had_one_lifetime": 0.458}, "[1-10]": {"in_quanta_of_2e2_over_h_per_nm_of_width": 7.35, "per_area_of_the_cross_section_per_fOhm_m2": 0.304, "the_bulk's_per_fOhm_m2": 0.462, "over_the_bulk's": 0.656, "quanta_with_the_chemical_potential_shifted_by_eV": {"-0.2": 7.86, "-0.1": 7.26, "+0.1": 7.41, "+0.2": 6.76}, "conductivity_over_the_bulk's_if_all_states_had_one_lifetime": 0.393}}, "density_of_states_at_the_chemical_potential_per_eV_and_atom_of_the_conductor": 0.373, "the_bulk's_density_of_states": 0.31, "work_function_eV": 4.05, "excess_energy_eV_per_atom": 0.192, "excess_energy_per_nominal_surface_J_m2": 1.7}, "RPBE": {"lengths_scaled_by": 1.0134, "ballistic_conductance_along": {"[11-1]": {"in_quanta_of_2e2_over_h_per_nm_of_width": 8.44, "per_area_of_the_cross_section_per_fOhm_m2": 0.344, "the_bulk's_per_fOhm_m2": 0.474, "over_the_bulk's": 0.725, "quanta_with_the_chemical_potential_shifted_by_eV": {"-0.2": 9.16, "-0.1": 8.48, "+0.1": 8.57, "+0.2": 7.69}, "conductivity_over_the_bulk's_if_all_states_had_one_lifetime": 0.454}, "[1-10]": {"in_quanta_of_2e2_over_h_per_nm_of_width": 7.54, "per_area_of_the_cross_section_per_fOhm_m2": 0.307, "the_bulk's_per_fOhm_m2": 0.454, "over_the_bulk's": 0.675, "quanta_with_the_chemical_potential_shifted_by_eV": {"-0.2": 8.09, "-0.1": 7.7, "+0.1": 7.17, "+0.2": 6.71}, "conductivity_over_the_bulk's_if_all_states_had_one_lifetime": 0.375}}, "density_of_states_at_the_chemical_potential_per_eV_and_atom_of_the_conductor": 0.384, "the_bulk's_density_of_states": 0.316, "work_function_eV": 3.88, "excess_energy_eV_per_atom": 0.162, "excess_energy_per_nominal_surface_J_m2": 1.4}, "PBEsol+SOC": {"lengths_scaled_by": 0.999, "ballistic_conductance_along": {"[11-1]": {"in_quanta_of_2e2_over_h_per_nm_of_width": 7.9, "per_area_of_the_cross_section_per_fOhm_m2": 0.326, "the_bulk's_per_fOhm_m2": 0.48, "over_the_bulk's": 0.68, "quanta_with_the_chemical_potential_shifted_by_eV": {"-0.2": 8.72, "-0.1": 7.97, "+0.1": 8.38, "+0.2": 7.7}, "conductivity_over_the_bulk's_if_all_states_had_one_lifetime": 0.431}, "[1-10]": {"in_quanta_of_2e2_over_h_per_nm_of_width": 6.65, "per_area_of_the_cross_section_per_fOhm_m2": 0.275, "the_bulk's_per_fOhm_m2": 0.456, "over_the_bulk's": 0.602, "quanta_with_the_chemical_potential_shifted_by_eV": {"-0.2": 7.39, "-0.1": 6.6, "+0.1": 6.83, "+0.2": 6.45}, "conductivity_over_the_bulk's_if_all_states_had_one_lifetime": 0.364}}, "density_of_states_at_the_chemical_potential_per_eV_and_atom_of_the_conductor": 0.365, "the_bulk's_density_of_states": 0.309}}, "agreement_on_the_conductance_per_area": {"[11-1]": {"range_across_methods_as_percent_of_their_mean": 5, "it_is": "below the bulk's in every method"}, "[1-10]": {"range_across_methods_as_percent_of_their_mean": 11, "it_is": "below the bulk's in every method"}}, "inside_the_film": {"about": "In r²SCAN. The shares of the conductance along [11-1] weigh each state by its projections on the atoms' spheres, which favour d orbitals.", "layers": 8, "spacings_of_the_top_layers_in_the_bulk_and_here_A": [[2.349, 2.325], [2.349, 2.352], [2.349, 2.349]], "percent_of_the_conductance_by_layer_from_the_top": [["Al3Hf", 19.3], ["Al3Hf", 10.2], ["Al3Hf", 9.7], ["Al3Hf", 10.8], ["Al3Hf", 10.8], ["Al3Hf", 9.7], ["Al3Hf", 10.2], ["Al3Hf", 19.3]]}, "structure_in_r²SCAN": {"repeat_A": [[5.2206, 0.0, 0.0], [0.0, 5.5422, 0.0]], "currents'_directions": {"[11-1]": [1.0, 0.0, 0.0], "[1-10]": [0.0, 1.0, 0.0]}, "atoms_A": [["Al", 2.762, 1.452, 7.522], ["Al", 2.762, 4.091, 7.522], ["Al", -0.136, 0.0, 7.407], ["Hf", 0.166, 2.771, 7.555], ["Al", 4.228, 4.139, 9.85], ["Al", 4.228, 1.404, 9.85], ["Al", 1.643, 2.771, 9.874], ["Hf", 1.591, 0.0, 9.734], ["Al", 0.483, 1.384, 12.178], ["Al", 0.483, 4.158, 12.178], ["Al", 3.065, 0.0, 12.154], ["Hf", 3.095, 2.771, 12.206], ["Al", 1.945, 4.155, 14.532], ["Al", 1.945, 1.387, 14.532], ["Al", 4.563, 2.771, 14.542], ["Hf", 4.552, 0.0, 14.506], ["Al", 3.421, 1.384, 16.868], ["Al", 3.421, 4.158, 16.868], ["Al", 0.803, 0.0, 16.858], ["Hf", 0.813, 2.771, 16.894], ["Al", 4.883, 4.155, 19.222], ["Al", 4.883, 1.387, 19.222], ["Al", 2.3, 2.771, 19.246], ["Hf", 2.27, 0.0, 19.194], ["Al", 1.137, 1.367, 21.55], ["Al", 1.137, 4.175, 21.55], ["Al", 3.723, 0.0, 21.526], ["Hf", 3.774, 2.771, 21.666], ["Al", 2.603, 4.223, 23.878], ["Al", 2.603, 1.32, 23.878], ["Al", 0.281, 2.771, 23.993], ["Hf", -0.021, 0.0, 23.845]]}, "run_times": ["r²SCAN relaxation of a bulk crystal, in VASP, 2 runs (4 atoms): 52 to 136 s each on 16 vCPUs (AMD EPYC).", "r²SCAN bands of a bulk crystal, in VASP (4 atoms): 878 s on 32 vCPUs (AMD EPYC).", "PBEsol relaxation of a bulk crystal, in VASP, 2 runs (4 atoms): 27 to 42 s each on 16 vCPUs (AMD EPYC, Intel Xeon).", "PBEsol bands of a bulk crystal, in VASP (4 atoms): 510 s on 32 vCPUs (AMD EPYC).", "RPBE relaxation of a bulk crystal, in VASP, 2 runs (4 atoms): 23 to 39 s each on 16 vCPUs (AMD EPYC, Intel Xeon).", "RPBE bands of a bulk crystal, in VASP (4 atoms): 536 s on 32 vCPUs (AMD EPYC).", "PBEsol bands with spin–orbit coupling of a bulk crystal, in VASP (4 atoms): 1,892 s on 32 vCPUs (AMD EPYC).", "PBEsol relaxation of a film, in VASP, 2 runs (32 atoms): 1,015 to 1,033 s each on 32 vCPUs (AMD EPYC, Intel Xeon).", "r²SCAN relaxation of a film, in VASP (32 atoms): 1,401 s on 32 vCPUs (AMD EPYC).", "r²SCAN single point of a film, in VASP, 2 runs (32 atoms): 757 to 2,426 s each on 32 vCPUs (AMD EPYC).", "r²SCAN bands of a film, in VASP (32 atoms): 2,622 s on 32 vCPUs (AMD EPYC).", "r²SCAN single point of a bulk crystal, in VASP (4 atoms): 1,009 s on 16 vCPUs (AMD EPYC).", "PBEsol bands of a film, in VASP (32 atoms): 1,631 s on 32 vCPUs (AMD EPYC).", "PBEsol single point of a bulk crystal, in VASP (4 atoms): 222 s on 16 vCPUs (AMD EPYC).", "RPBE bands of a film, in VASP (32 atoms): 1,145 s on 32 vCPUs (AMD EPYC).", "RPBE single point of a bulk crystal, in VASP (4 atoms): 391 s on 16 vCPUs (Intel Xeon).", "PBEsol bands with spin–orbit coupling of a film, in VASP (32 atoms): 3,697 s on 32 vCPUs (Intel Xeon)."]}